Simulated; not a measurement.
{"subject": "A step of wet etching: the Si–Ge bond of SiH₃–GeH₃, attacked in water by HF₂⁻, with 3 further water molecules", "context": "The cluster is a free molecule that stands for one site of SiGe, with no lattice to hold it. The etchant is met in buffered and dilute HF. Clusters and etchants are crossed systematically, so this needn't be a workable etch, and one step's rate isn't a film's etch rate.", "cluster_smiles": "[SiH3:1][GeH3:2]", "etchant_smiles": "[F-:3].F", "numbered_atoms": "1 is the centre, 2 leaves it, and 3 or an atom like it attacks. Protons on N, O, S and halogens are free to move, so the names are of the starting forms.", "total_charge": -1, "method": {"search": "A learned potential (OrbMol-v2), with a correction for the solvent that we fitted to DFT, searched at random for the complexes, intermediates and saddles, with protons passing directly or by way of the other molecules. It kept only paths on which the named etchant breaks the named bond, though a water may bind the centre too, and which leave the cluster's other bonds whole. So an attack by another of the molecules, on another bond or on a capping group may be faster. Most of that search ran on a quicker network that we taught to copy the potential, which then refined the lowest. All structures are closed shells, so no path by way of radicals, or of the solid's own electrons and holes, was searched.", "structures_and_vibrations": "B3LYP-D4 in PySCF, in a C-PCM continuum of water with SMD's radii (but at least 2 Å for metals), then converged the lowest candidates, followed each saddle downhill to both its ends by relaxations in short steps, and gave the vibrations, by differences of its forces. Its basis is def2-SVP on H to F, and def2-TZVP on heavier atoms without the main groups' f functions, with diffuse functions on N, chalcogens and halogens. Every structure, vibration and energy here is from DFT or beyond. ", "energies": "Final energies are single points by PySCF, in the def2-TZVPD basis with density fitting, in SMD's continuum of water at 25 °C, with SMD18's radii for Br and I and at least 2 Å for each metal. Elements past Kr have def2's scalar-relativistic core potentials, and there is no other relativity, no spin–orbit coupling and no counterpoise correction. The second continuum is C-PCM, with 1.2 times the van der Waals radii (1.32 Å for H, and at least 2.4 Å for metals) and no surface tensions. The values in a vacuum are on the same structures. There most ions with two or more negative charges don't bind their last electrons, which only the basis holds in. CCSD(T) is a composite estimate of its basis limit in a vacuum, with ωB97M-V's solvation energy added: Hartree–Fock in quadruple zeta, MP2's correlation extrapolated from triple and quadruple zeta (both by PySCF), and Psi4's DLPNO-CCSD(T) less its local MP2 in triple zeta, with its normal cut-offs, but for a tight one on pairs and looser ones on triples. The bases are jun-cc-pV(n+d)Z for H, B to F and Al to Cl, cc-pwCVnZ for the d block, and aug-cc-pwCVnZ less its highest diffuse shell for the heavier p block, with core potentials from Cu on. The d block's outer cores and the heavier p block's d shells are correlated, and other cores are frozen. On 14 small reactions of ours, the local approximation was 0.014 eV (0.6% of their mean size) from canonical CCSD(T) on average, and at most 0.04 eV (3%), and bound every complex a little too weakly.", "charges_and_bond_orders": "Charges, Wiberg's bond orders (both in intrinsic atomic orbitals) and frontier levels are ωB97M-V's in SMD. Atoms are numbered by their lines in that point's own structure, and angles are in degrees.", "free_energies": "A free energy adds to each method's energy the zero-point and thermal terms of a rigid rotor and harmonic oscillator, with Grimme's free-rotor entropy for soft modes, at 1 mol/L. Each state is the lowest arrangement that was found for it, with no symmetry number or entropy of conformers, so values are for one bond. Changes of conformer and of hydrogen bonds, the moves of protons away from an intermediate's centre or within the reactants' and products' complexes, and a metal's uptake of water are all taken to be fast.", "barriers_and_rates": "The barrier is the largest rise in free energy along the path, from the separate reactants, their complex, or any intermediate that is reached before that rise's top. B3LYP-D4, with estimated thermal terms, judges which minima off the path are so reached. But where such a minimum seemed deep enough to raise the barrier, and its way in lay within about 30 kJ/mol of that top, ωB97M-V at 25 °C settles it for all methods. Every method's barrier is along the path that is lowest by ωB97M-V, which needn't be its own lowest. Rates are Eyring's, with no tunnelling or recrossing. The continuum is that of pure water at 25 °C at every temperature, which is a rough stand-in for a hot or concentrated bath, and its own entropy is counted in the energy. Bringing molecules together costs a gas's entropy here, so a barrier from the separate reactants probably grows too fast with temperature, by roughly 15 kJ/mol in 100 K, and these rates give no reliable activation energy."}, "known_errors": "These calculations missed their check against measurements, in every method. On 31 measured rates of molecules in water, ωB97M-V's barriers are 13 kJ/mol (17%) off on average, which is over a hundredfold in rate. It orders 49 of 53 clearly different pairs of molecules' rates rightly, but its differences are about as far off as the measured ones are large. Against 19 etch rates of Si, Ge and their compounds, each taken as one site's barrier, it's 27 kJ/mol (30%) off, and orders only 16 of 21 clear pairs rightly, so it doesn't predict selectivities. Its 22 activation energies are 30 kJ/mol (51%) too low on average. No molecule tested an oxidation, fluoride's attack on Si, or any bond of Si or Ge but Si–O, and nothing tested HfO₂, ZrO₂, a low-k film or any III–V compound but AlN. For bonds of Ge, ωB97M-V rightly makes SiGe slower than Si in TMAH, but with a barrier 40 kJ/mol (46%) too high. That of Ge in H₂O₂ is 57 (83%) too high, which wrongly makes it slower than Si there, though it really etches far faster. In our own tests, three new searches in place of the one, with an earlier and less thorough way of following them up, moved 102 barriers by 4 kJ/mol (6%) on average, 13 of them by over 10, and by at most 26. Converging and vibrating the structures again in a triple-zeta basis on every atom moved 21 smaller cases' barriers by 1.2 kJ/mol (1.4%) on average, and by at most 4. The forces leave out the grid's response. Adding it, on a finer grid, moved 34 structures' free energies by 0.3 kJ/mol on average (0.4% of a typical barrier), and by at most 3.", "separate_reactants": {"about": "The zero of every level is the cluster alone at 1 mol/L, and the etchant together with its waters at 1 mol/L, each in the continuum. The etchant's waters are arranged as in a further search, for forms with fewer hydrogen bonds, whose softer vibrations lower the free energy. ", "cluster": {"centre": "Si1", "centre's_charge": 0.43, "centre's_neighbours": [{"atoms": "Si1–Ge2", "group": "GeH₃, which leaves", "length_ang": 2.39, "bond_order": 1.01, "charge": 0.23}, {"atoms": "Si1–H3", "group": "H", "length_ang": 1.486, "bond_order": 0.96, "charge": -0.13, "angle_from_the_leaving_atom": 110}, {"atoms": "Si1–H4", "group": "H", "length_ang": 1.486, "bond_order": 0.96, "charge": -0.13, "angle_from_the_leaving_atom": 110}, {"atoms": "Si1–H5", "group": "H", "length_ang": 1.486, "bond_order": 0.96, "charge": -0.13, "angle_from_the_leaving_atom": 110}], "highest_filled_eV": -10.049, "lowest_empty_eV": 1.314}, "etchant_with_its_waters": {"molecules": "HF₂⁻ + 3 H₂O", "highest_filled_eV": -11.33, "imaginary_modes_counted_as_real_per_cm": ["52i"]}}, "mechanism": "associative: the centre takes a new group, and the bond breaks afterwards", "lowest_path_found": [{"point": "the reactants' complex", "molecules": "GeSiH₆ + HF₂⁻ + 3 H₂O", "free_energy_at_25_C_kJ_per_mol": {"ωB97M-V": 39.1, "PBE0-D3(BJ)": 36.2, "r²SCAN-D4": 35.2, "LC-ωPBE-D3(BJ)": 39.4, "CCSD(T)": 43.6, "ωB97M-V in C-PCM": 39.3}, "energy_without_thermal_terms_by_ωB97M-V_kJ_per_mol": -18.1, "centre": "Si1", "centre's_charge": 0.42, "centre's_neighbours": [{"atoms": "Si1–Ge2", "group": "GeH₃, which leaves", "length_ang": 2.389, "bond_order": 1.01, "charge": 0.22}, {"atoms": "Si1–H8", "group": "H", "length_ang": 1.486, "bond_order": 0.96, "charge": -0.13, "angle_from_the_leaving_atom": 110}, {"atoms": "Si1–H9", "group": "H", "length_ang": 1.487, "bond_order": 0.96, "charge": -0.13, "angle_from_the_leaving_atom": 109}, {"atoms": "Si1–H10", "group": "H", "length_ang": 1.482, "bond_order": 0.96, "charge": -0.13, "angle_from_the_leaving_atom": 111}], "imaginary_modes_counted_as_real_per_cm": ["11i"]}, {"point": "saddle 1", "what": "Between the two ends of its descents, Si1–F3 forms.", "unstable_mode_per_cm": "107i", "that_mode_mostly_changes": ["Si1–F3"], "free_energy_at_25_C_kJ_per_mol": {"ωB97M-V": 69.5, "PBE0-D3(BJ)": 68.0, "r²SCAN-D4": 63.5, "LC-ωPBE-D3(BJ)": 76.7, "CCSD(T)": 75.9, "ωB97M-V in C-PCM": 58.3}, "energy_without_thermal_terms_by_ωB97M-V_kJ_per_mol": 6.2, "centre": "Si1", "centre's_charge": 0.6, "centre's_neighbours": [{"atoms": "Si1–Ge2", "group": "GeH₃, which leaves", "length_ang": 2.456, "bond_order": 0.88, "charge": 0.09}, {"atoms": "Si1–F3", "group": "F", "length_ang": 2.126, "bond_order": 0.19, "charge": -0.67, "hydrogen_bonds_accepted": 2, "angle_from_the_leaving_atom": 180}, {"atoms": "Si1–H8", "group": "H", "length_ang": 1.482, "bond_order": 0.93, "charge": -0.16, "angle_from_the_leaving_atom": 98}, {"atoms": "Si1–H9", "group": "H", "length_ang": 1.482, "bond_order": 0.93, "charge": -0.16, "angle_from_the_leaving_atom": 98}, {"atoms": "Si1–H10", "group": "H", "length_ang": 1.482, "bond_order": 0.93, "charge": -0.16, "angle_from_the_leaving_atom": 98}]}, {"point": "intermediate 1", "what": "an adduct", "molecules": "GeSiH₆F⁻ + HF + 3 H₂O", "free_energy_at_25_C_kJ_per_mol": {"ωB97M-V": 62.8, "PBE0-D3(BJ)": 61.3, "r²SCAN-D4": 57.3, "LC-ωPBE-D3(BJ)": 72.2, "CCSD(T)": 67.7, "ωB97M-V in C-PCM": 51.3}, "energy_without_thermal_terms_by_ωB97M-V_kJ_per_mol": 2.0, "centre": "Si1", "centre's_charge": 0.67, "centre's_neighbours": [{"atoms": "Si1–Ge2", "group": "GeH₃, which leaves", "length_ang": 2.498, "bond_order": 0.82, "charge": 0.04}, {"atoms": "Si1–F3", "group": "F", "length_ang": 1.937, "bond_order": 0.27, "charge": -0.65, "hydrogen_bonds_accepted": 2, "angle_from_the_leaving_atom": 180}, {"atoms": "Si1–H8", "group": "H", "length_ang": 1.486, "bond_order": 0.92, "charge": -0.18, "angle_from_the_leaving_atom": 94}, {"atoms": "Si1–H9", "group": "H", "length_ang": 1.486, "bond_order": 0.92, "charge": -0.18, "angle_from_the_leaving_atom": 94}, {"atoms": "Si1–H10", "group": "H", "length_ang": 1.486, "bond_order": 0.91, "charge": -0.18, "angle_from_the_leaving_atom": 94}], "imaginary_modes_counted_as_real_per_cm": ["15i"]}, {"point": "held point 1", "what": "No lower saddle was found for this part, in which Si1–Ge2 breaks. In its place this is the structure relaxed with Si1–Ge2 held apart, from which DFT falls to the bonded side when it's let go.", "force_left_on_that_bond_eV_per_ang": 0.13, "free_energy_at_25_C_kJ_per_mol": {"ωB97M-V": 77.1, "PBE0-D3(BJ)": 84.2, "r²SCAN-D4": 75.8, "LC-ωPBE-D3(BJ)": 102.4, "CCSD(T)": 83.5, "ωB97M-V in C-PCM": 71.8}, "energy_without_thermal_terms_by_ωB97M-V_kJ_per_mol": 20.0, "centre": "Si1", "centre's_charge": 1.07, "centre's_neighbours": [{"atoms": "Si1–Ge2", "group": "GeH₃, which leaves", "length_ang": 3.906, "bond_order": 0.06, "charge": -0.41}, {"atoms": "Si1–F3", "group": "F", "length_ang": 1.638, "bond_order": 0.6, "charge": -0.6, "hydrogen_bonds_accepted": 0, "angle_from_the_leaving_atom": 174}, {"atoms": "Si1–H8", "group": "H", "length_ang": 1.477, "bond_order": 0.92, "charge": -0.17, "angle_from_the_leaving_atom": 67}, {"atoms": "Si1–H9", "group": "H", "length_ang": 1.473, "bond_order": 0.92, "charge": -0.17, "angle_from_the_leaving_atom": 77}, {"atoms": "Si1–H10", "group": "H", "length_ang": 1.475, "bond_order": 0.92, "charge": -0.17, "angle_from_the_leaving_atom": 76}]}, {"point": "intermediate 2", "what": "an intermediate with the bond broken and a new group on the centre", "molecules": "SiH₃F + GeH₃⁻ + HF + 3 H₂O", "free_energy_at_25_C_kJ_per_mol": {"ωB97M-V": 72.5, "PBE0-D3(BJ)": 81.1, "r²SCAN-D4": 71.6, "LC-ωPBE-D3(BJ)": 99.9, "CCSD(T)": 81.9, "ωB97M-V in C-PCM": 66.9}, "energy_without_thermal_terms_by_ωB97M-V_kJ_per_mol": 14.8, "centre": "Si1", "centre's_charge": 1.08, "centre's_neighbours": [{"atoms": "Si1–Ge2", "group": "GeH₃, which leaves", "length_ang": 4.17, "bond_order": 0, "charge": -0.39}, {"atoms": "Si1–F4", "group": "F", "length_ang": 1.653, "bond_order": 0.56, "charge": -0.62, "hydrogen_bonds_accepted": 0, "angle_from_the_leaving_atom": 81}, {"atoms": "Si1–H8", "group": "H", "length_ang": 1.473, "bond_order": 0.92, "charge": -0.18, "angle_from_the_leaving_atom": 85}, {"atoms": "Si1–H9", "group": "H", "length_ang": 1.472, "bond_order": 0.92, "charge": -0.18, "angle_from_the_leaving_atom": 44}, {"atoms": "Si1–H10", "group": "H", "length_ang": 1.475, "bond_order": 0.92, "charge": -0.17, "angle_from_the_leaving_atom": 158}]}, {"point": "saddle 2", "what": "Between the two ends of its descents, H14 moves from F4 to O6 and H17 moves from O6 to Ge2.", "unstable_mode_per_cm": "1296i", "that_mode_mostly_changes": ["O6–H17", "Ge2–H17"], "free_energy_at_25_C_kJ_per_mol": {"ωB97M-V": 89.3, "PBE0-D3(BJ)": 91.0, "r²SCAN-D4": 79.7, "LC-ωPBE-D3(BJ)": 103.7, "CCSD(T)": 98.9, "ωB97M-V in C-PCM": 87.0}, "energy_without_thermal_terms_by_ωB97M-V_kJ_per_mol": 54.0, "centre": "Si1", "centre's_charge": 1.07, "centre's_neighbours": [{"atoms": "Si1–Ge2", "group": "GeH₃, which leaves", "length_ang": 3.66, "bond_order": 0.04, "charge": -0.11}, {"atoms": "Si1–F3", "group": "F", "length_ang": 1.641, "bond_order": 0.59, "charge": -0.61, "hydrogen_bonds_accepted": 0, "angle_from_the_leaving_atom": 162}, {"atoms": "Si1–H8", "group": "H", "length_ang": 1.474, "bond_order": 0.92, "charge": -0.17, "angle_from_the_leaving_atom": 63}, {"atoms": "Si1–H9", "group": "H", "length_ang": 1.475, "bond_order": 0.92, "charge": -0.17, "angle_from_the_leaving_atom": 70}, {"atoms": "Si1–H10", "group": "H", "length_ang": 1.476, "bond_order": 0.92, "charge": -0.17, "angle_from_the_leaving_atom": 92}], "other_changing_bonds": [{"atoms": "Ge2–H17", "length_ang": 1.874, "bond_order": 0.53}, {"atoms": "F4–H14", "length_ang": 1.2, "bond_order": 0.35}, {"atoms": "O6–H14", "length_ang": 1.155, "bond_order": 0.48}, {"atoms": "O6–H17", "length_ang": 1.226, "bond_order": 0.4}], "other_imaginary_modes_counted_as_real_per_cm": ["41i"]}, {"point": "the products' complex", "molecules": "SiH₃F₂⁻ + GeH₄ + 3 H₂O", "free_energy_at_25_C_kJ_per_mol": {"ωB97M-V": -55.1, "PBE0-D3(BJ)": -31.2, "r²SCAN-D4": -45.4, "LC-ωPBE-D3(BJ)": -40.8, "CCSD(T)": -46.1, "ωB97M-V in C-PCM": -54.3}, "energy_without_thermal_terms_by_ωB97M-V_kJ_per_mol": -117.3, "centre": "Si1", "centre's_charge": 1.1, "centre's_neighbours": [{"atoms": "Si1–Ge2", "group": "GeH₄, which leaves", "length_ang": 4.172, "bond_order": 0, "charge": 0.39}, {"atoms": "Si1–F3", "group": "F", "length_ang": 1.746, "bond_order": 0.45, "charge": -0.69, "hydrogen_bonds_accepted": 0}, {"atoms": "Si1–F4", "group": "F", "length_ang": 1.856, "bond_order": 0.36, "charge": -0.64, "hydrogen_bonds_accepted": 2}, {"atoms": "Si1–H8", "group": "H", "length_ang": 1.485, "bond_order": 0.89, "charge": -0.22}, {"atoms": "Si1–H9", "group": "H", "length_ang": 1.484, "bond_order": 0.9, "charge": -0.22}, {"atoms": "Si1–H10", "group": "H", "length_ang": 1.486, "bond_order": 0.9, "charge": -0.21}]}], "barrier": {"at_25_C_kJ_per_mol": {"ωB97M-V": 89.3, "PBE0-D3(BJ)": 91.0, "r²SCAN-D4": 79.7, "LC-ωPBE-D3(BJ)": 103.7, "CCSD(T)": 98.9, "ωB97M-V in C-PCM": 87.0}, "range_over_the_methods_kJ_per_mol": 24.0, "that_range_as_percent_of_ωB97M-V's_barrier": 27, "by_ωB97M-V_it_runs": "from the separate reactants to saddle 2", "its_parts_by_ωB97M-V_kJ_per_mol": {"energy_in_a_vacuum": 23.0, "the_continuum": 31.0, "zero_point_energy": -12.3, "thermal_enthalpy": -0.1, "minus_T_times_entropy": 47.8}, "the_same_rise_by_the_structures'_B3LYP-D4_kJ_per_mol": 101.9}, "rates": [{"celsius": 25, "barrier_by_ωB97M-V_kJ_per_mol": 89.3, "log10_of_the_rate_per_second_with_1_mol_per_L_of_etchant": {"ωB97M-V": -2.9, "PBE0-D3(BJ)": -3.2, "r²SCAN-D4": -1.2, "LC-ωPBE-D3(BJ)": -5.4, "CCSD(T)": -4.5, "ωB97M-V in C-PCM": -2.5}, "log10_of_the_dilute_rate_constant_from_the_separate_reactants_by_ωB97M-V_L_per_mol_s": -2.9}, {"celsius": 80, "barrier_by_ωB97M-V_kJ_per_mol": 98.5, "log10_of_the_rate_per_second_with_1_mol_per_L_of_etchant": {"ωB97M-V": -1.7, "PBE0-D3(BJ)": -2.0, "r²SCAN-D4": -0.3, "LC-ωPBE-D3(BJ)": -3.8, "CCSD(T)": -3.1, "ωB97M-V in C-PCM": -1.4}}], "net_reaction": {"about": "That bond's reaction with the neutral reagent, between separate molecules in the continuum with no explicit water, each at 1 mol/L but for water, which is pure. Against eight measured equilibria, ωB97M-V's net reactions are 28 kJ/mol (109%) too favourable for the four in which HF replaces a borate's OH, and 6 (47%) off on average for the rest. Against the NBS tables (Wagman et al., J. Phys. Chem. Ref. Data 11, Suppl. 2, 1982), ωB97M-V in SMD hydrates a lone HF 14 kJ/mol (43%) too weakly, and a water 4 kJ/mol (16%) too strongly, which by itself makes the side with HF too high.", "smiles": "F + [SiH3][GeH3] >> F[SiH3] + [GeH4]", "free_energy_at_25_C_kJ_per_mol": {"ωB97M-V": -100.3, "PBE0-D3(BJ)": -81.8, "r²SCAN-D4": -96.2, "LC-ωPBE-D3(BJ)": -90.6, "CCSD(T)": -96.5, "ωB97M-V in C-PCM": -101.6}, "energy_without_thermal_terms_by_ωB97M-V_kJ_per_mol": -94.6}, "other_saddles_or_held_points": {"about": "These are the structures' own B3LYP-D4 energies, with no thermal terms, above the reactants' complex. None is on the paths above.", "list": [{"between": ["the products' complex", "intermediate 1"], "is_a_saddle": true, "energy_kJ_per_mol": 87.1, "changing_bonds_ang": ["Si–Ge 2.72", "Ge–H 2.40", "F–H 0.95"]}]}, "starts_in_the_search": 9384, "series": ["Si–GeH₃, with H or GeH₃ on the centre, in which what changes is the number of GeH₃ groups on the centre", "Si–GeH₃, with H or OH on the centre, in which what changes is the number of OH groups on the centre", "Si–GeH₃, with H or F on the centre, in which what changes is the number of F groups on the centre", "MH₃–M′H₃, in which what changes is the elements M and M′", "SiH₃–GeH₃ with each etchant"], "structures_ang": {"the separate cluster": ["Si -0.064 -1.006 -0.659", "Ge 0.063 0.990 0.649", "H -1.444 -1.201 -1.174", "H 0.865 -0.924 -1.816", "H 0.305 -2.189 0.162", "H -0.323 2.220 -0.197", "H 1.495 1.201 1.182", "H -0.896 0.911 1.854"], "the reactants' complex": ["Si -1.180 1.054 1.424", "Ge 1.014 1.664 2.149", "F -0.523 0.480 -3.025", "F -2.175 -1.006 -2.492", "O 1.577 0.353 -1.431", "O -1.486 -2.577 -0.359", "O 1.140 -1.783 0.222", "H -1.644 -0.156 2.149", "H -2.123 2.166 1.716", "H -1.207 0.784 -0.033", "H 1.594 2.786 1.264", "H 0.967 2.179 3.604", "H 1.982 0.465 2.104", "H -1.372 -0.278 -2.753", "H 0.803 0.410 -2.049", "H 2.346 0.214 -2.003", "H -0.573 -2.292 -0.130", "H -1.740 -2.007 -1.116", "H 1.324 -1.006 -0.364", "H 1.276 -1.449 1.122"], "saddle 1": ["Si 1.216 -0.733 -1.157", "Ge 3.590 -1.052 -1.701", "F -0.841 -0.457 -0.695", "F -3.293 2.946 -0.851", "O -1.906 1.013 2.740", "O -1.445 -1.456 1.653", "O -1.382 1.913 0.201", "H 1.390 -0.234 0.227", "H 0.896 0.251 -2.218", "H 0.774 -2.136 -1.342", "H 4.346 -2.061 -0.783", "H 4.461 0.240 -1.620", "H 3.865 -1.589 -3.140", "H -2.493 2.497 -0.402", "H -1.751 0.077 2.453", "H -1.207 1.198 3.387", "H -1.238 -1.143 0.732", "H -2.241 -2.001 1.566", "H -1.169 1.023 -0.202", "H -1.568 1.706 1.152"], "intermediate 1": ["Si 0.783 -0.736 -1.614", "Ge 2.467 -2.268 -2.643", "F -0.525 0.450 -0.818", "F -3.054 2.803 3.619", "O -1.356 1.282 2.798", "O -2.267 -0.516 0.960", "O 0.257 2.354 0.879", "H 1.115 0.398 -2.514", "H -0.366 -1.622 -1.934", "H 1.403 -0.803 -0.264", "H 3.960 -1.795 -2.581", "H 2.282 -2.571 -4.169", "H 2.553 -3.708 -2.030", "H -2.346 2.168 3.260", "H -1.748 0.572 2.225", "H -0.720 1.741 2.190", "H -2.036 -1.440 1.141", "H -1.637 -0.226 0.256", "H 0.029 1.672 0.201", "H 1.207 2.244 1.037"], "held point 1": ["Si -0.036 2.046 -0.335", "Ge 2.856 -0.381 -1.335", "F -1.150 3.194 0.019", "F -1.917 -1.639 -1.091", "O 0.155 -1.878 0.075", "O -0.712 -0.783 2.407", "O -3.007 -0.185 0.996", "H 1.032 2.722 -1.099", "H -0.736 1.026 -1.135", "H 0.450 1.528 0.958", "H 3.914 -1.570 -1.494", "H 3.902 0.647 -0.698", "H 3.030 0.156 -2.831", "H -0.987 -1.741 -0.615", "H -0.031 -1.469 0.964", "H 0.899 -1.345 -0.331", "H -1.551 -0.465 1.992", "H -0.224 0.023 2.635", "H -2.727 -0.626 0.166", "H -3.161 0.740 0.752"], "intermediate 2": ["Si -2.231 -0.981 -0.389", "Ge 1.883 -1.664 -0.367", "F -2.256 1.551 -0.564", "F -2.230 -2.631 -0.287", "O -0.113 2.272 0.161", "O 1.674 1.452 -1.674", "O 0.560 0.677 2.245", "H -2.050 -0.550 1.008", "H -1.099 -0.686 -1.283", "H -3.560 -0.677 -0.954", "H 0.986 -1.659 0.974", "H 3.038 -2.562 0.286", "H 1.096 -2.909 -0.995", "H 0.561 2.019 -0.530", "H -1.297 1.883 -0.246", "H -0.201 0.499 2.820", "H 2.534 1.897 -1.605", "H 0.122 1.724 0.958", "H 0.738 -0.178 1.800", "H 1.846 0.521 -1.357"], "saddle 2": ["Si -0.039 -1.934 -2.276", "Ge -0.216 1.510 -1.049", "F 0.074 -3.571 -2.319", "F -0.606 -1.311 2.167", "O -2.834 -0.294 1.092", "O 1.150 -0.026 1.268", "O 2.226 1.887 3.021", "H -1.052 -1.630 -1.249", "H 1.309 -1.451 -1.921", "H -0.455 -1.532 -3.634", "H -0.282 0.675 -2.398", "H -1.761 1.805 -0.887", "H 0.260 2.891 -1.639", "H 0.307 -0.680 1.711", "H -2.010 -0.671 1.485", "H -2.517 0.386 0.476", "H 0.648 0.618 0.354", "H 1.804 -0.611 0.849", "H 2.131 2.726 2.544", "H 1.864 1.214 2.404"], "the products' complex": ["Si 1.911 0.462 1.679", "Ge 1.047 -0.944 -2.153", "F 3.638 0.205 1.639", "F 0.076 0.737 1.717", "O -1.180 1.759 -0.431", "O -2.905 -0.357 -0.778", "O -1.723 -1.350 1.601", "H 1.925 1.152 0.363", "H 1.635 -0.995 1.751", "H 1.996 1.262 2.928", "H 2.527 -1.084 -1.757", "H 0.760 0.518 -2.540", "H 0.753 -1.854 -3.360", "H -0.539 1.732 -1.159", "H -0.680 1.429 0.351", "H -1.051 -0.645 1.701", "H -2.333 0.448 -0.716", "H 0.156 -1.352 -0.971", "H -2.205 -1.091 0.785", "H -3.809 -0.032 -0.653"]}, "run_times": ["search by a learned potential (OrbMol-v2) plus a model of solvation, 2 runs (12 to 20 atoms): 333 to 1,109 s each on 16 vCPUs (AMD EPYC).", "convergence of saddles, with the descents to their ends, by B3LYP-D4 in C-PCM water, in PySCF, 4 runs (20 atoms): 238 to 1,017 s each on 8 vCPUs (AMD EPYC, Intel Xeon).", "relaxation of the lowest candidates by B3LYP-D4 in C-PCM water, in PySCF, 4 runs (20 atoms): 251 to 374 s each on 8 vCPUs (AMD EPYC, Intel Xeon).", "vibrations by B3LYP-D4 in C-PCM water, in PySCF, 7 runs (20 atoms): 262 to 395 s each on 16 vCPUs (AMD EPYC, Intel Xeon).", "search by a learned potential (OrbMol-v2) plus a model of solvation, 4 runs (2 to 8 atoms): 11 to 20 s each on 4 vCPUs (AMD EPYC).", "relaxation of the lowest candidates by B3LYP-D4 in C-PCM water, in PySCF, 5 runs (2 to 12 atoms): 12 to 105 s each on 4 vCPUs (AMD EPYC).", "vibrations by B3LYP-D4 in C-PCM water, in PySCF, 5 runs (2 to 12 atoms): 7 to 189 s each on 4 vCPUs (AMD EPYC).", "def2-TZVPD single points in PySCF, in four functionals in SMD water, and in ωB97M-V also in C-PCM and a vacuum, 12 runs (2 to 20 atoms): 11 to 410 s each on 4 vCPUs (AMD EPYC, Intel Xeon)."]}